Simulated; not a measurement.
{"property": "capture of carriers at a defect's level", "host": "germanium", "formula": "Ge", "space_group": "Fd-3m", "defect": "Tc on a site of Ge", "symbol": "Tc_Ge", "level": "(0/-1)", "series": ["Capture at the levels of Tc_Ge in germanium", "Capture at the (0/-1) level of Tc_Ge in germanium, alone and with a neighbouring defect", "Capture at the (0/-1) level of defects on a site of Ge in germanium", "Capture at the (0/-1) level of Tc on a group-IV site, in several hosts"], "method": "Every value is calculated by DFT, and not measured, in our plane-wave PAW DFT code. Each is under its method's name: the screened hybrid HSE06; DD-r²SCAN, which is r²SCAN with a share of 1/ε∞ = 0.065 of unscreened exact exchange; the middle-range hybrid HISS; or plain r²SCAN, whose gap is too narrow. The cell has 216 sites, on the measured lattice (at 298 K, doi:10.1107/S0021889875010965), with a shifted 2×2×2 k-mesh and smooth cutoffs centred on 360 eV (HSE06 and HISS) and 480 eV (DD-r²SCAN and r²SCAN). The defect's runs and the band edges take large frozen cores for Ge. Each charge's start came from a search of many sites, shapes and spins in r²SCAN and HSE06. HSE06 relaxed those starts. To find two states that a downhill path joins, one charge's structure is then given the other charge and relaxed. Each method relaxed both states at those spins, and followed each along the line through the minima, with closed shells kept unpolarised. Lower electronic states were searched for at both minima's structures, and not at the other points. The points take a looser SCF tolerance than the default, which moved a test's energy by under 0.2 meV. Where the carrier leaves its orbital on the defect, the difference of the two curves is extended as a straight line. Levels have Kumagai and Oba's correction (Phys. Rev. B 89, 195205), and count from that method's own band edges. Cross-sections follow Alkauskas, Yan and Van de Walle (Phys. Rev. B 90, 075202), on each method's anharmonic curves. All take HSE06's electron–phonon coupling with the bands within 26 meV of the edge, uncorrected for the cell's charge, and a point charge's Sommerfeld factor at HSE06's harmonic mean mass. That analysis is by our own code. There is no spin–orbit coupling, dispersion term, vibrational entropy or narrowing of the gap by vibrations.", "lab_check": {"result": "This kind missed most of the marks that were set before it was compared with measurements. Only its levels passed. The figures are HSE06's, mostly for Si, Ge and GaN, and no gate oxide or silicon nitride was checked.", "levels": "Passed in HSE06 and DD-r²SCAN, and missed in the other two. 55 of 57 were found, and missed by 0.13 eV on average (10% of the gap), and by up to 0.67. DD-r²SCAN's missed by 0.13, HISS's by 0.18 and r²SCAN's by 0.28. Differences within a host missed by 0.14 eV, which is 90% of their mean size, though those over 0.2 eV had the right sign in 93% of pairs. The only three in oxides (Ga₂O₃ and ZnO) were all about 0.4 eV too shallow (34 to 71% of their depth). HSE06's gaps of GaN and AlN are 8% too narrow, and the other hybrids' 5 to 16% too wide. Oxides' gaps may be further off.", "relaxation_energies": "Missed. 20 were too large by 0.17 eV on average (53% of the measured mean), as an offset and not a factor, and the other hybrids' were larger still. In GaN about 0.07 eV of that comes from how the measured ones are defined. Changes within a host were good to 28%, and those over 0.1 eV had the right sign in 96% of pairs. Ten phonon energies were 37% too low, largely as they leave out the ions beyond the cell.", "light": "Missed. All 16 energies were too low, by 0.45 eV on average (17%; DD-r²SCAN's missed by 12% and HISS's by 11%) and by up to 1.3 in ZnO, though changes over 0.2 eV within a host all had the right sign. Ten widths in GaN were within 11% on average, but their order was unreliable.", "cross_sections": "Missed badly. 30 of 44 got a value. The 16 that release under three times their relaxation energy were off by a median factor of 10, and by up to 10⁵. The other 14 were off by a median factor of about 6,000, and by up to 10¹⁰ or more, nearly all too low, as were all 7 at attractive centres.", "barriers": "Missed. The cross-sections' own had a value for only 11, which missed by 0.02 eV on average, or as much as their size. Of the 16 classical barriers on the curves, 8 were under 0.1 eV, and the rest were 0.12 to 2.3 eV. So a high barrier or a small cross-section here doesn't show that the real capture is slow."}, "known_error": "A random sample, of 69 levels of 25 defects, was repeated in HSE06 in a cell about twice as large, at one k-point. In gaps over 2 eV the levels moved by 0.3% of the gap on average, the relaxation energies by 1.5% of their mean and the barriers by 5% of theirs. In narrower gaps those were 1.3%, 7% and 27%, the last mostly in a few cases. Cross-sections typically moved under twofold, but at worst by over 10⁵ (in Ge). By the later, fuller set of those repeats, about one in nine distances between the minima, and one in seven Huang–Rhys factors, moved by 10% or more. Searching 26 crossings in all coordinates changed their barriers by about 20% of their mean, and lowered 5 by over 0.1 eV. In a small cell, VASP's HSE06 repeated 172 sums of the two relaxation energies to 0.3% of their mean in the wider gaps, and to 0.5% in the narrower. In one more it ended in another electronic state, and was 55% higher. A barrier that rests on an extended curve is rough. Searching 47 defects again, with three times the random moves, found a state that was over 0.1 eV lower at 5 of their 154 stable charges (3%), all in oxides.", "definitions": "Q is the mass-weighted distance along the straight line from the higher charge's minimum (x = 0) to the lower's (x = 1). A charge's relaxation energy is its energy at the other's structure above its own minimum. Its phonon energy is from the cell's curvature along Q about that minimum, and its Huang–Rhys factor counts the phonons in its relaxation. A barrier on the curves is the least classical energy at which the two states meet, with the carrier at its band's edge. Tunnelling or a crossing off the line can make a real activation energy far lower, and a repulsive centre's field adds to it. Marcus's is (released − λ)²/4λ, for the mean relaxation energy λ, where the two are within twofold. A capture is inverted if it releases more than the final charge's relaxation energy. Light's energies are vertical ones, between the level and that band's edge. They're given where they lie in the gap and both charges keep the carrier on the defect, and don't show that it glows. A width is at half height, for a Gaussian. It takes one vibration along the line for all those in the cell, and so is narrower than they would give wherever soft and stiff ones both take part. A cross-section is for direct capture by many phonons alone, into one final structure, and is the coefficient over √(3kT/m), with the density-of-states mass. It leaves out capture through excited or hydrogen-like states, other vibrations, Auger capture and light, so a real one can be far larger. The carrier is taken to be in its band, though many oxides trap holes by themselves. A host's atom between the sites, with an empty site beside it, has sometimes just swung aside by about 1 Å, with its bonds whole. A small v is a vacancy.", "notes_with_values_in_HSE06_unless_they_name_another_method": ["Some of these results are doubtful; see the notes after them."], "band_gap_eV": {"HSE06": 0.79, "DD-r²SCAN": 0.7, "HISS": 1.06, "r²SCAN": 0.45}, "level_above_valence_band_eV": {"HSE06": 0.1, "DD-r²SCAN": 0.06, "HISS": 0.33, "r²SCAN": -0.07}, "distance_between_the_minima_u½Å": {"HSE06": 1.04, "DD-r²SCAN": 1.03, "HISS": 0.99, "r²SCAN": 0.98}, "longest_move_of_an_atom_Å": {"HSE06": 0.04, "DD-r²SCAN": 0.04, "HISS": 0.04, "r²SCAN": 0.04}, "states": [{"charge": 0, "net_spin_μB": 1, "structure_in_HSE06": "One Tc lies on a 4-fold site of Ge, with 4 Ge at 2.42 Å.", "relaxation_energy_eV": {"HSE06": 0.06, "DD-r²SCAN": 0.05, "HISS": 0.06, "r²SCAN": 0.05}, "phonon_energy_meV": {"HSE06": 21, "DD-r²SCAN": 21, "HISS": 22, "r²SCAN": 20}, "Huang_Rhys_factor": {"HSE06": 2.7, "DD-r²SCAN": 2.7, "HISS": 2.7, "r²SCAN": 2.3}}, {"charge": -1, "net_spin_μB": 0, "structure_in_HSE06": "One Tc lies on a 4-fold site of Ge, with 4 Ge at 2.38 Å.", "relaxation_energy_eV": {"HSE06": 0.06, "DD-r²SCAN": 0.06, "HISS": 0.06, "r²SCAN": 0.05}, "phonon_energy_meV": {"HSE06": 22, "DD-r²SCAN": 21, "HISS": 23, "r²SCAN": 21}, "Huang_Rhys_factor": {"HSE06": 2.7, "DD-r²SCAN": 2.6, "HISS": 2.7, "r²SCAN": 2.4}}], "electron_capture": {"reaction": "Tc_Ge(0) + e⁻ → Tc_Ge(-1)", "centre": "neutral", "energy_released_eV": {"HSE06": 0.69, "DD-r²SCAN": 0.64, "HISS": 0.74, "r²SCAN": 0.52}, "barrier_on_the_curves_eV": {"HSE06": 1.45, "DD-r²SCAN": 1.28, "HISS": 1.44, "r²SCAN": 0.92}, "Marcus's_barrier_eV": {"HSE06": 1.73, "DD-r²SCAN": 1.55, "HISS": 1.89, "r²SCAN": 1.17}, "emitted_light_eV": {"HSE06": 0.63, "DD-r²SCAN": 0.59, "HISS": 0.68}, "its_width_at_0_K_eV": {"HSE06": 0.08, "DD-r²SCAN": 0.08, "HISS": 0.09}, "absorbed_light_that_frees_the_carrier_eV": {"HSE06": 0.75, "DD-r²SCAN": 0.7, "HISS": 0.8}, "doubts_on_the_cross_section": "In HSE06 the capture releases over three times its relaxation energy, where one vibration gives far too little, and other routes usually take over.", "direct_multiphonon_cross_section_at_300_K_cm²": {"HSE06": "under 1e-24", "DD-r²SCAN": "under 1e-24", "HISS": "under 1e-24", "r²SCAN": "under 1e-24"}, "in_HSE06": {"coupling_eV_per_u½Å": 0.0021, "coupling_taken_at": "Tc_Ge(0)", "Sommerfeld_factor_at_300_K": 1.0}}, "hole_capture": {"reaction": "Tc_Ge(-1) + h⁺ → Tc_Ge(0)", "centre": "attractive", "energy_released_eV": {"HSE06": 0.1, "DD-r²SCAN": 0.06, "HISS": 0.33, "r²SCAN": -0.07}, "barrier_rests_on_an_extended_curve_in": "HISS", "barrier_on_the_curves_eV": {"HSE06": 0.01, "DD-r²SCAN": 0.0, "HISS": 0.32, "r²SCAN": 0.08}, "Marcus's_barrier_eV": {"HSE06": 0.01, "DD-r²SCAN": 0.0, "HISS": 0.29, "r²SCAN": 0.08}, "emitted_light_eV": {"HISS": 0.27}, "its_width_at_0_K_eV": {"HISS": 0.09}, "absorbed_light_that_frees_the_carrier_eV": {"HSE06": 0.16, "DD-r²SCAN": 0.12, "HISS": 0.39}, "doubts_on_the_cross_section": "The coupling along the line is very weak, as it is where symmetry forbids it, so other vibrations, or a band just past the edge, may carry the capture. An attractive centre often captures much faster through its hydrogen-like states.", "direct_multiphonon_cross_section_at_300_K_cm²": {"HSE06": 4.3e-20, "DD-r²SCAN": 3.7e-20, "HISS": 5.3e-23, "r²SCAN": 7.9e-23}, "its_range_among_the_hybrids_in_decades": 2.9, "in_HSE06": {"coupling_eV_per_u½Å": 0.0, "coupling_taken_at": "Tc_Ge(0)", "Sommerfeld_factor_at_300_K": 3.2, "coefficient_at_300_K_cm³_per_s": 8.2e-13, "cross_section_cm²": {"150 K": 8.1e-20, "450 K": 2.9e-20}, "its_activation_energy_near_300_K_eV": -0.03}}, "agreement_between_methods": {"the_level_lies": {"in the gap's lower half": "HSE06, DD-r²SCAN and HISS", "outside the gap": "r²SCAN"}, "the_lower_barrier_on_the_curves_is": {"the hole's": "HSE06, DD-r²SCAN, HISS and r²SCAN"}, "the_electron's_capture_is": {"inverted": "HSE06, DD-r²SCAN, HISS and r²SCAN"}, "the_hole's_capture_is": {"inverted": "HSE06, DD-r²SCAN and HISS", "not inverted": "r²SCAN"}, "range_of_λ_among_the_hybrids_as_percent_of_its_mean": 9}, "atoms_in_HSE06": {"orbital_that_takes_the_carrier": "By Löwdin's projections at x = 0.5 and one k-point, which can make like atoms differ, it has 76% on Tc1 (mostly d), and 2% on the half of the atoms that is furthest from the defect.", "bonds_and_near_distances_that_change_most_Å_from_0_to_-1": ["Ge3–Tc1 2.419 → 2.382", "Ge2–Tc1 2.419 → 2.382", "Ge4–Tc1 2.419 → 2.383", "Ge1–Tc1 2.419 → 2.383", "Ge8–Ge6 2.456 → 2.449", "Ge7–Ge5 2.456 → 2.449"], "columns": "atom | place at x = 0, in Å from the defect's middle | move to x = 1, in Å | moments at x = 0 and 1, in μB", "nearest_atoms": ["Tc1 | 0.00 0.00 0.00 | 0.00 0.00 0.00 | 0.99 0.00", "Ge1 | -1.40 1.39 -1.40 | 0.03 -0.01 0.03 | -0.01 0.00", "Ge2 | -1.40 -1.39 1.40 | 0.03 0.01 -0.03 | -0.01 0.00", "Ge3 | 1.40 1.39 1.40 | -0.03 -0.01 -0.03 | -0.01 0.00", "Ge4 | 1.40 -1.39 -1.40 | -0.03 0.01 0.03 | -0.01 0.00", "Ge5 | 2.83 0.02 -2.83 | -0.01 -0.03 0.01 | 0.01 0.00", "Ge6 | -2.83 -0.02 -2.83 | 0.01 0.03 0.01 | 0.01 0.00", "Ge7 | 4.24 -1.42 -4.24 | 0.00 0.01 0.00 | 0.00 0.00", "Ge8 | -4.24 1.42 -4.24 | 0.00 -0.01 0.00 | 0.00 0.00"]}, "curves_in_HSE06": {"columns": "x | Q in u½Å | the cell's energy in eV above its own minimum, of Tc_Ge(0) | of Tc_Ge(-1). Brackets mark a point that the curve leaves out, as one charge's electrons are changing their state there or before it, and a dash one that wasn't obtained.", "points": ["-7.30 | -7.60 | 2.579 | 3.502", "-5.24 | -5.45 | 1.384 | 2.062", "-3.35 | -3.49 | 0.587 | 1.042", "-1.58 | -1.64 | 0.135 | 0.380", "0.00 | 0.00 | 0.000 | 0.059", "0.25 | 0.26 | 0.003 | 0.034", "0.50 | 0.52 | 0.014 | 0.015", "0.75 | 0.78 | 0.032 | 0.004", "1.00 | 1.04 | 0.057 | 0.000", "2.53 | 2.63 | 0.374 | 0.146", "4.08 | 4.25 | (0.825) | 0.614", "5.59 | 5.82 | – | 1.416", "7.12 | 7.41 | – | 2.618"]}, "host_crystal": {"primitive_cell_Å": ["0.0000 2.8289 -2.8289", "-2.8285 -2.8288 0.0000", "0.0000 2.8289 2.8289"], "supercell_matrix": [[3, 6, 3], [3, 0, 3], [3, 0, -3]], "nearest_image_Å": 17, "means_over_directions_in_HSE06": {"optical_permittivity": 15.36, "static_permittivity": 15.4}, "masses_of_one_band_and_valley_in_HSE06": {"electron": {"density_of_states": 0.21, "harmonic_mean": 0.12}, "hole": {"density_of_states": 0.39, "harmonic_mean": 0.077}}}, "notes_on_the_results": {"notes_with_values_in_HSE06_unless_they_name_another_method": ["In r²SCAN the level lies outside the gap, so one of the two charges would give up its carrier to a band."]}, "run_times": ["HSE06 relaxation and search for lower electronic states in our DFT code, 3 runs (216 atoms): 36 to 86 s each on one H100.", "HSE06 in our DFT code: both charges' relaxations, the points of both curves, and the searches for lower electronic states (216 atoms): 547 s on one H100.", "HSE06 relaxation of the perfect supercell, and band edges in the primitive cell, in our DFT code (216 atoms): 15 s on one H100.", "HSE06 electron–phonon couplings with the band edges in our DFT code (216 atoms): 258 s on one H100.", "DD-r²SCAN in our DFT code: both charges' relaxations, the points of both curves, and the searches for lower electronic states (216 atoms): 979 s on one H100.", "DD-r²SCAN relaxation of the perfect supercell, and band edges in the primitive cell, in our DFT code (216 atoms): 20 s on one H200.", "HISS in our DFT code: both charges' relaxations, the points of both curves, and the searches for lower electronic states (216 atoms): 693 s on one H100.", "HISS relaxation of the perfect supercell, and band edges in the primitive cell, in our DFT code (216 atoms): 36 s on one H200.", "r²SCAN in our DFT code: both charges' relaxations, the points of both curves, and the searches for lower electronic states (216 atoms): 3,201 s on 32 vCPUs (AMD EPYC).", "r²SCAN relaxation of the perfect supercell, and band edges in the primitive cell, in our DFT code (216 atoms): 67 s on 32 vCPUs (AMD EPYC)."]}